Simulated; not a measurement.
{"formula": "Mg14AlSb", "space_group": "Amm2", "property": "optical response and colour of a metal", "method": {"name": "r²SCAN", "program": "dft", "known_error": "In our tests on 21 metals, its reflectance near 633 nm missed the measured one by 4 percentage points in the median, but by 19 to 28 in copper, TiN and AuAl₂, and in an earlier test by 38 in VN."}, "notes": ["The spectrum is that of independent particles, without local fields or spin–orbit coupling. The free electrons' damping isn't calculated, but taken as 0.1 eV. The transitions between bands are smeared by 0.1 eV, and their lifetimes, which would smooth peaks and dips, are left out.", "A reflectance is a flat surface's at normal incidence, and the colour is that of its mirror reflection in daylight. They and ε are means over polarisations. The film is free-standing and has that mean ε, and the sunlight is AM1.5G. The sphere is far smaller than the wavelength, and a value for a range is a mean over photon energy.", "The lowest plasmon is taken as the first energy at which ε₁ rises through zero with an ε₂ under 2, or under 5 if that zero is sharp. The strongest peak of energy loss can lie far higher. Over 8 eV ε₁ often grazes zero, so the plasmon can be many eV wide, and another zero could have counted. Its energy hasn't been tested against measurement."], "caution": "The crystal's structure or ground state is in some doubt; see the notes after the results.", "structure": {"cell": {"a": 10.279, "b": 6.345, "c": 10.91}, "sites": [["Mg", "2a", 0, 0, 0], ["Mg", "2a", 0, 0, 0.4997], ["Mg", "4c", 0.2478, 0, 0.6689], ["Mg", "4c", 0.2528, 0, 0.1671], ["Mg", "4d", 0, 0.2497, 0.2513], ["Mg", "4e", 0.5, 0.2502, 0.7504], ["Mg", "8f", 0.2543, 0.2463, 0.9181], ["Al", "2b", 0.5, 0, 0.0042], ["Sb", "2b", 0.5, 0, 0.5037]], "relaxed_in": "r²SCAN", "starting_structure": "a calculated one from the Alexandria database"}, "values": {"unscreened_plasma_energy_of_free_electrons_eV": 4.93, "least_unscreened_plasma_energy_over_polarisations_eV": 4.68, "polarisation_of_plasmon_and_onset": "along a", "lowest_plasmon_eV": 11.73, "interband_onset_eV": null, "reflectance_percent": {"450 nm": 87, "550 nm": 86, "633 nm": 86, "650 nm": 86}, "permittivity_at_633_nm": {"ε1": -31, "ε2": 15}, "interband_ε2": {"0.5 eV": 208, "0.75 eV": 125, "1 eV": 85, "1.25 eV": 47, "1.5 eV": 28, "2 eV": 14, "3 eV": 4.3, "5 eV": 0.97}, "plasmonic_quality_−ε1/ε2_at_633_nm": 2.0, "colour_CIELAB": {"L*": 94, "a*": 0, "b*": 0, "C*": 0}, "sunlight_absorbed_by_an_opaque_piece_percent": 13, "daylight_through_a_10_nm_film_percent": 19, "width_of_hyperbolic_range_eV": 0.0, "absorption_of_a_small_sphere_in_water_um2_per_um3": {"400 to 700 nm": 6.1, "700 to 1350 nm": 1.3}, "mean_interband_ε2_from_800_to_2500_nm": 89}, "ground_state": {"method": "r²SCAN", "program": "dft", "energy_above_hull_meV_per_atom": 72, "magnetic_order": "none"}, "notes_on_the_results": {"notes": ["The free electrons' plasma energy is 4.93 eV (5.3 along a, 4.7 along b and 4.8 along c). The plasmon is given for light polarised along a, where the crystal conducts best. With the transitions between bands, the lowest plasmon lies at 11.73 eV, where that polarisation's ε₁ rises through zero and ε₂, with the free electrons' part, is 0.09.", "For light polarised along a, the ε₂ of the transitions between bands is already over 1 at 0.3 eV, the lowest energy that is looked at, so no onset is given. A clear window, in which it stays under 1 just above the plasmon, is looked for only where the plasmon lies under 5 eV.", "The absorption of a small sphere of it in water has no strong, clear peak between 0.5 and 5 eV, but rises to 236 μm² per μm³ by 5 eV. The sphere's plasmon needs ε₁ near −3.5 and a small ε₂.", "The remaining notes are on the crystal's structure and ground state.", "Another structure of this formula, one from the Materials Project in space group P-6m2, lies 14 meV per atom below the crystal."]}, "run_times": {"this_property": ["r²SCAN single point with independent-particle optics (16 atoms, 180 k-points, 184 bands, k·p interpolation between the k-points): 74 s on 16 vCPUs (AMD EPYC)."]}}